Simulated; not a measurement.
{"formula": "KRu(SO4)2", "space_group": "C2/m", "property": "refractive index and optical absorption", "method": {"name": "r²SCAN by independent particles, moved to HSE06's gap, without excitons, local fields, phonons or spin–orbit coupling", "program": "dft", "known_error": "We have no test on magnets, and in our tests on 54 other crystals with direct gaps over 1.2 eV, it missed the refractive index measured below the gap by 3% on average."}, "notes": ["The onsets share the error of HSE06's gap. In our one test on a magnet of a 4d or 5d metal HSE06's gap was about 2 eV wider than the measured one, and in 44 magnetic insulators of 3d metals it missed by 0.7 eV on average.", "The remaining notes are on the crystal's structure and ground state.", "r²SCAN can choose the wrong magnetic order, or give one to a crystal that really has none."], "caution": "Some of these results are doubtful; see the notes after them.", "values": {"refractive_index_at_long_wavelengths": 1.75, "electronic_permittivity": 3.05, "refractive_index_at_589_nm": 1.79, "refractive_index_at_589_nm_by_polarisation": {"at 18° from a": 1.71, "at 13° from c": 1.77, "along b": 1.88}, "birefringence_at_long_wavelengths": 0.12, "birefringence_at_589_nm": 0.171, "abbe_number": null, "onset_of_direct_absorption_at_1_per_μm_eV": 2.82, "onset_above_band_gap_eV": 0.39, "onset_of_direct_absorption_at_10_per_μm_eV": 3.5, "direct_absorption_at_589_nm_per_μm": 0, "efficiency_of_an_ideal_solar_cell_0.5_μm_thick_by_direct_absorption_percent": 3.3}, "structure": {"cell": {"a": 8.097, "b": 5.183, "c": 7.868, "beta": 94.77}, "sites": [["K", "2a", 0, 0, 0], ["Ru", "2c", 0, 0, 0.5], ["S", "4i", 0.376, 0, 0.6984], ["O", "4i", 0.254, 0, 0.5496], ["O", "4i", 0.3112, 0, 0.864], ["O", "8j", 0.0125, 0.2678, 0.3129]], "relaxed_in": "r²SCAN", "starting_structure": "a calculated one from the Alexandria database"}, "ground_state": {"method": "r²SCAN", "program": "dft", "energy_above_hull_meV_per_atom": 0, "magnetic_order": "antiferromagnetic"}, "notes_on_the_results": {"notes": ["Every transition is moved up by 1.65 eV, which makes the least direct gap 2.42 eV, as in HSE06. That is also its band gap.", "The transition across r²SCAN's least direct gap is forbidden or nearly so: its Kane energy 2|p|²/m is under 0.01 eV. No transition at that point up to 3.0 eV higher has a mean Kane energy of 1 eV.", "Direct absorption that is under 1 per μm, but can still matter in a thick piece, begins at the least direct gap of 2.42 eV.", "Some polarisation reaches 1 per μm at 2.80 eV, but from 2.90 to 3.18 eV none does, and only at 4.70 eV do they all. The first polarisation lies at 21° from b and the last at 15° from c, 86° apart. In between, the strongest absorption falls back to 0.00 per μm, at 3.13 eV.", "Up to 9 eV, the mean ε₂, smoothed by 0.1 eV, has 5 peaks, of which the lowest in energy and the most prominent are 1.7 at 3.6 eV, 2.1 at 5.0 eV, 2.5 at 6.6 eV and 2.3 at 8.7 eV.", "The mean index rises by 0.0447 from 656 to 486 nm, for an Abbe number of 17.7, which doesn't count, since the crystal absorbs at or near those wavelengths.", "Sunlight (AM1.5G) offers 7.2 mA/cm² above the band gap of 2.42 eV, of which a film 500 nm thick on a mirror, with no reflection at its front, absorbs 1.7. With only the radiative loss of a perfect absorber with that gap, a film's efficiency would be 3.3%. That is as uncertain as the absorption near the edge.", "The shift exceeds the gap that it corrects, so the strength of the absorption near the edge is uncertain. Where that absorption is strong, the index is uncertain too, even at long wavelengths. In a magnet one shift for all transitions is crude, and those within an ion's own shell, which colour many such crystals, are missing.", "A weaker band lies below the main absorption, and the onset at 1 per μm may be either's.", "The remaining notes are on the crystal's structure and ground state.", "Without a U, the gap in r²SCAN of a compound with moments on an open d shell can be several times too narrow.", "The ground state leaves out spin–orbit coupling, which is strong on Ru, and can change or remove the moments, and with them the order and any gap."]}, "run_times": {"this_property": ["HSE06 single point (24 atoms, 32 k-points, spin-polarised): 81 s on 16 vCPUs (Intel Xeon).", "r²SCAN single point with independent-particle optics (24 atoms, 128 k-points, 166 bands, k·p interpolation between the k-points, spin-polarised): 2.6 min on 16 vCPUs (Intel Xeon).", "r²SCAN single point with independent-particle optics (24 atoms, 128 k-points, 1 k-point for the optics, 41 empty bands, spin-polarised): 67 s on 16 vCPUs (Intel Xeon).", "Together these used 82 vCPU-minutes."]}}